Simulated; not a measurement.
{"formula": "MgBe2P2", "space_group": "P-3m1", "property": "infrared spectrum", "method": {"name": "r²SCAN, from the harmonic vibrations at Γ and the Born charges", "program": "dft", "known_error": "In our tests of r²SCAN on 200 measured infrared and Raman lines of 41 crystals, half of the frequencies were within 1.6% and nine in ten within 7%, soft ones worst, but no intensity was compared with a measurement."}, "notes": ["By symmetry, the optical modes are 2A1g + 2Eg, seen in Raman spectra alone; and 2A2u + 2Eu, seen in infrared spectra alone.", "Only a few kinds of bond are examined in naming a mode's motion, so it may also stretch others.", "The lines are at their harmonic, transverse frequencies. Stability away from Γ wasn't calculated. Intensities are areas, averaged over directions and for a mole of the formula as it's written. A relative one has the largest as 100, and is null where symmetry forbids the line. Brackets give the direction of the field that is absorbed. Only the main shares of the kinetic energy are given."], "structure": {"cell": {"a": 3.645, "c": 6.203}, "sites": [["Mg", "1a", 0, 0, 0], ["Be", "2d", "1/3", "2/3", 0.3738], ["P", "2d", "1/3", "2/3", 0.7329]], "relaxed_in": "r²SCAN", "starting_structure": "a calculated one from the Materials Project"}, "values": {"infrared_active_lines": 4, "strongest_line_cm-1": 499, "its_intensity_km_per_mol": 1719, "total_intensity_km_per_mol": 3557, "highest_polar_longitudinal_frequency_cm-1": 571, "lines": [{"frequency_cm-1": 171, "symmetry": "Eg", "relative_intensity": null, "raman_active": true, "kinetic_energy": "P 82%, Be 18%"}, {"frequency_cm-1": 202, "symmetry": "Eu (⊥ c)", "relative_intensity": 32, "raman_active": false, "kinetic_energy": "Mg 77%, P 17%"}, {"frequency_cm-1": 280, "symmetry": "A2u (∥ c)", "relative_intensity": 52, "raman_active": false, "kinetic_energy": "Mg 71%, P 29%"}, {"frequency_cm-1": 344, "symmetry": "A1g", "relative_intensity": null, "raman_active": true, "kinetic_energy": "P 80%, Be 20%"}, {"frequency_cm-1": 425, "symmetry": "A1g", "relative_intensity": null, "raman_active": true, "kinetic_energy": "Be 80%, P 20%", "motion": "stretches Be–P"}, {"frequency_cm-1": 499, "symmetry": "Eu (⊥ c)", "relative_intensity": 100, "raman_active": false, "kinetic_energy": "Be 77%, P 23%", "motion": "stretches Be–P"}, {"frequency_cm-1": 509, "symmetry": "Eg", "relative_intensity": null, "raman_active": true, "kinetic_energy": "Be 82%, P 18%", "motion": "stretches Be–P"}, {"frequency_cm-1": 529, "symmetry": "A2u (∥ c)", "relative_intensity": 23, "raman_active": false, "kinetic_energy": "Be 83%", "motion": "stretches Be–P"}]}, "ground_state": {"method": "r²SCAN", "program": "dft", "energy_above_hull_meV_per_atom": 0, "magnetic_order": "none"}, "notes_on_the_results": {"notes": ["The Born charges, as means over directions and each element's atoms, are 2.64 for Mg, 1.41 for Be and −2.73 for P.", "The remaining notes are on the crystal's structure and ground state.", "At its size, the gap in r²SCAN is typically 20 to 40% too narrow, by our tests, and can be under half the real one."]}, "run_times": {"this_property": ["r²SCAN DFPT Γ-point phonons, permittivity and Born charges with their ground state (5 atoms, 196 k-points, 405-point k-mesh for the density and further k-points of its own for the field's response): 25 s on 4 vCPUs (AMD EPYC)."]}}